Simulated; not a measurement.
{"formula": "CeVF6", "space_group": "C2/m", "property": "orbital make-up of the electronic states", "method": {"name": "r²SCAN+U (U = 1 eV on Ce and 1 eV on V), with Löwdin's projections of the states", "program": "dft", "known_error": "We haven't tested it with a U on an f shell, and without a U another choice of orbitals often changes a share by 10 to 60% of itself, and typically moves a centre by 0.1 eV, or by 0.3 for an early metal's d and 0.7 for a metal's p."}, "notes": ["The DFT code projects the states on free atoms' orbitals, made orthogonal by Löwdin's method, and our own script averages over energy, so counts and shares are approximate.", "A shell's centre is the mean energy of the middle 80% of its filled states, over all its element's atoms, and its marks are the means around their 10% and 90% points. Its count includes its share of the bonds, so a formally empty shell has one too.", "What a shell has below the lowest energy that is counted, as in the 2s bands of N, O and F, is left out, so its count can be short.", "Energies are from the valence-band top, and states are counted down to −12 eV. A shell may have gaps between its marks, so its centre is a mean and needn't be a level. Weight in a distant band can pull a mark far out, and the centre too.", "The U lowers the filled states of the shell that it acts on and raises the empty ones, so these figures depend on its size.", "The shares of the highest filled and the lowest empty state are means over any states that are degenerate with them. Those within 0.3 eV can differ, since a flatter band nearby can outweigh that state.", "The rest of the states lies in shells that aren't named, such as most elements' outer s, or in no orbital, as between the atoms. Most metals' empty p shells aren't projected on, so their neighbours' counts and shares take in part of that weight.", "The d shell of Ce is wide enough to take in part of the neighbours' states, so its weight in the filled states can be too high.", "These states are calculated without spin–orbit coupling, which would split Ce 4f.", "The remaining notes are on the crystal's structure and ground state.", "In our tests on five chlorides and bromides, the gap in r²SCAN with a U was up to 1.5 eV too narrow. We have tested no fluoride, whose gap may be several eV too narrow.", "r²SCAN+U can choose the wrong magnetic order, or give one to a crystal that really has none."], "caution": "The crystal's structure or ground state is in some doubt; see the notes after the results.", "structure": {"cell": {"a": 10.074, "b": 6.018, "c": 5.832, "beta": 124.89}, "sites": [["Ce", "2a", 0, 0, 0], ["V", "2d", 0, 0.5, 0.5], ["F", "4i", 0.2724, 0, 0.3583], ["F", "8j", 0.0424, 0.2717, 0.7691]], "relaxed_in": "r²SCAN+U (U = 1 eV on Ce and 1 eV on V)", "starting_structure": "a calculated one from the Alexandria database"}, "values": {"filled_shells": {"Ce 5d": {"electrons_per_atom": 0.9, "centre_eV": -6.16, "lower_mark_eV": -7.3, "upper_mark_eV": -4.9}, "Ce 4f": {"electrons_per_atom": 1.2, "centre_eV": -0.31, "lower_mark_eV": -4.5, "upper_mark_eV": 0.0}, "V 3d": {"electrons_per_atom": 2.9, "centre_eV": -3.27, "lower_mark_eV": -6.8, "upper_mark_eV": -1.0}, "F 2p": {"electrons_per_atom": 5.5, "centre_eV": -5.56, "lower_mark_eV": -6.8, "upper_mark_eV": -4.6}}, "shares_within_0.3_eV_of_the_valence_band_top_percent": {"Ce 4f": 100}, "shares_within_0.3_eV_of_the_conduction_band_bottom_percent": {"V 3d": 87, "F 2p": 9, "Ce 5d": 1, "Ce 4f": 1, "the rest": 1}, "shares_of_the_highest_filled_state_percent": {"Ce 4f": 100}, "shares_of_the_lowest_empty_state_percent": {"V 3d": 88, "F 2p": 6, "Ce 5d": 5, "the rest": 1}, "other_spins_edge_below_the_valence_band_top_eV": 4.47, "other_spins_edge_above_the_conduction_band_bottom_eV": 1.23, "top_and_bottom_have_opposite_spins": false}, "ground_state": {"method": "r²SCAN+U", "program": "dft", "energy_above_hull_meV_per_atom": 74, "magnetic_order": "ferromagnetic", "kind_of_order_is_decided_in_this_method": false}, "notes_on_the_results": {"notes": ["The remaining notes are on the crystal's structure and ground state.", "The magnetic order is undecided, since the runs disagree on how the lowest states rank.", "The magnetic order is in doubt, since the runs that ranked the orders may have filled the orbitals differently.", "The electrons with a U may settle in several states, and this is the lowest that a search found in this cell."]}, "run_times": {"this_property": ["r²SCAN+U single point with density of states (8 atoms, 6×6×6 k-mesh, 12×12×12 k-mesh for the density of states, spin-polarised): 1.7 min on 16 vCPUs (Intel Xeon)."]}}